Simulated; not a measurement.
{"formula": "Li3ScRh2O6", "space_group": "C2/m", "property": "band gap under pressure", "method": {"name": "r²SCAN, from cells of slightly less and more volume with the shape and atoms relaxed, at 0 K", "program": "dft", "known_error": "In our tests of r²SCAN on nine mostly stiff crystals without moments, the gap's dE/d ln V was on average 1.0 eV from the measured one and its dE/dP 7 meV per GPa, though a soft crystal's error per GPa can be many times that."}, "notes": ["The remaining notes are on the crystal's structure and ground state.", "In our tests on compounds of Rh, Ir, Pd, Pt or Au with oxygen or a halogen, the gap in r²SCAN was typically 30 to 50% narrower than HSE06's, which may itself be too wide."], "structure": {"cell": {"a": 12.917, "b": 3.064, "c": 5.945, "beta": 103.91}, "sites": [["Li", "2a", 0, 0, 0], ["Li", "4i", 0.3295, 0, 0.6707], ["Sc", "2c", 0, 0, 0.5], ["Rh", "4i", 0.3349, 0, 0.1711], ["O", "4i", 0.1686, 0, 0.5969], ["O", "4i", 0.1717, 0, 0.0643], ["O", "4i", 0.498, 0, 0.7414]], "relaxed_in": "r²SCAN", "starting_structure": "a calculated one from the Alexandria database"}, "values": {"gap_slope_with_pressure_meV_per_GPa": 18.3, "gap_slope_with_log_volume_eV": -2.24, "least_direct_gap_slope_with_log_volume_eV": -1.79, "hydrostatic_bulk_modulus_GPa": 122}, "ground_state": {"method": "r²SCAN", "program": "dft", "energy_above_hull_meV_per_atom": 1, "band_gap_eV": 1.87, "magnetic_order": "none"}, "notes_on_the_results": {"notes": ["With 2% less and more volume (steps of 0.02 in ln V), and the shape and atoms relaxed, the pressure changes by +2.57 and −2.33 GPa, which is a bulk modulus of 122 GPa. Each 1% of volume changes a by 0.32%, b by 0.24% and c by 0.48%, and the angles too.", "The r²SCAN gap changes by +45 meV when squeezed and by −45 meV when stretched, so dE/d ln V is −2.24 eV and dE/dP is 18.3 meV per GPa.", "The least direct gap changes by +36 meV when squeezed and by −35 meV when stretched, so its dE/d ln V is −1.79 eV and its dE/dP is 14.6 meV per GPa."]}, "run_times": {"this_property": ["r²SCAN relaxation in a fixed cell, 9 runs (12 atoms, 405 k-points): from 10 s (4 steps) to 27 s (5 steps) on 16 vCPUs (Intel Xeon), summing to 2.3 min.", "r²SCAN single point with band energies, 3 runs (12 atoms, 96 k-points, bands at 68 k-points): 15 to 16 s each on 4 vCPUs (Intel Xeon), summing to 47 s.", "Together these used 40 vCPU-minutes."]}}